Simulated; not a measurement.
{"formula": "SiC", "space_group": "F-43m", "property": "point defect", "of": {"defect": "Zr on Si's site"}, "method": {"name": "r²SCAN supercell at one k-point, searched from several starting structures in PBEsol, corrected for its size, and set against HSE06's band edges, with the energies of the states that are stable or nearly so from a larger supercell of 144 atoms", "program": "VASP 6.6.1, with our DFT code for the band edges and the permittivity, and pydefect 0.10.1 for the correction", "known_error": "Twenty-nine levels of Ti to Cu, nearly all in tetrahedral semiconductors, were 0.2 eV from measured ones on average, but both in gaps of over 3.5 eV were 0.8 too high; formation energies were 0.5 eV off for Schottky and Frenkel pairs, nearly all in halides, and a like calculation of neutral oxygen vacancies was 0.8 eV off; those tests had no larger supercell and no 4d or 5d guest."}, "notes": ["Where Zr has a partly filled d or f shell, its levels are less sure, since r²SCAN misplaces such a shell.", "An electron that might trap itself beside it wasn't sought. Only the nearest neighbours are listed, so longer bonds may be left out.", "The remaining notes are on the crystal's structure and ground state.", "The gap in r²SCAN is typically 20 to 30% too narrow, by our tests."], "values": {"host_band_gap_eV": 2.23, "stable_charges": [0], "transition_levels": [], "formation_energy_with_fermi_level_at_valence_band_top_eV": {"0": 3.51}, "formation_energy_with_fermi_level_in_mid_gap_eV": 3.51, "growth_for_these_energies": {"favours_the_defect": "most", "chemical_potentials_from_elements_at_0_K_eV": {"Zr": -2.0, "Si": -0.6}, "in_equilibrium_with": ["solid ZrC from the Materials Project"]}}, "structure": {"cell": {"a": 4.356}, "sites": [["Si", "4a", 0, 0, 0], ["C", "4c", 0.25, 0.25, 0.25]], "relaxed_in": "r²SCAN", "starting_structure": "a measured one from the Crystallography Open Database"}, "ground_state": {"method": "r²SCAN", "program": "our DFT code", "energy_above_hull_meV_per_atom": 0, "magnetic_order": "none"}, "notes_on_the_results": {"notes": ["Charges from +2 to −2 were calculated, in a supercell of 72 atoms whose images lie 9.7 Å apart. There, at one mean-value k-point, away from Γ, VASP relaxed 14 defect structures with PBEsol, and then, with r²SCAN, the best at each charge that the defect held. A relaxation stops, often at its first step in the second functional, once it is predicted to gain under 4 meV more in the first or 8 meV in the second, and that gain is counted. One that runs out of steps may have up to 50 meV left. The size correction (after Kumagai and Oba) uses a static permittivity of 9.8.", "Aligned by the mean electrostatic potential, HSE06's valence-band top lies 0.50 eV below r²SCAN's, and its conduction-band bottom 0.01 eV above r²SCAN's, whose gap is 1.72 eV with the supercell's settings. Unless it is said below, a deep level stays put while those edges move, so its depth changes by that edge's shift.", "With r²SCAN, VASP also relaxed the states that are stable or nearly so in a larger supercell, of 144 atoms whose images lie 12.7 Å apart, and corrected them likewise. That changed their energies by +0.03 eV at 0. The results include those changes, while the structures and any other state's energy are the first cell's. Counting from the valence-band top, the first cell alone gave no level in the gap.", "The defect is neutral at every Fermi level, with no level in the gap.", "At a charge of 0, it has 4 C at 2.10 Å, where Si had 4 C at 1.89 Å.", "The functionals r²SCAN, HSE06 and DD-RSH-CAM agree that this defect stays neutral, with no donor or acceptor level. These results aren't independent: each hybrid starts from r²SCAN's structures and spins and tries no other charge, and r²SCAN takes HSE06's band edges.", "Across a series of dopants on Si's site in this crystal, r²SCAN, HSE06 and DD-RSH-CAM mostly agree on the trend of the levels that all three give as values. Among 16 dopants, 63 pairs of those levels have the same charges and lie at least 5% of the gap apart in some functional, and all three put 58 of these pairs in the same order. That leaves out any level that one of them doesn't settle, on which they may agree less. On whether a dopant can turn positive, negative, both or neither anywhere in the gap, they agree for 14 of the 20 whose stable charges all three give."]}, "run_times": {"this_property": ["Our DFT code, r²SCAN single point (2 atoms, 432 k-points): 3 s on 4 vCPUs (AMD EPYC).", "Our DFT code, HSE06 single point with band energies (2 atoms, 432 k-points, bands at 1 k-point): 4 s on 16 vCPUs (AMD EPYC).", "Our DFT code, r²SCAN single point with band energies (2 atoms, 10×10×10 k-mesh, bands at 4 k-points): 3 s on 4 vCPUs (AMD EPYC).", "Our DFT code, r²SCAN DFPT Γ-point phonons, permittivity and Born charges with their ground state (2 atoms, 432 k-points, further k-points of its own for the field's response): 5 s on 4 vCPUs (AMD EPYC).", "pydefect, finite-size charge corrections, 13 runs: 2 s each on 4 vCPUs, summing to 26 s.", "Its runs, timed or not, include those on the perfect crystal, and any on an element, but not those behind its hull of competing phases."]}}